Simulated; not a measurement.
{"formula": "CdZnO2", "space_group": "Cm", "property": "band gap", "method": {"name": "HSE06, without phonons or spin–orbit coupling, but for the values that name the coupling", "program": "dft", "known_error": "In our tests on 31 oxides and halides of Zn, Cd, Ga, In, Ge, Sn or Sb, HSE06's gap was nearly always narrower than the measured one, by 0.55 eV on average."}, "notes": ["Coordinates of k are in the reciprocal axes of the conventional cell."], "caution": "The crystal's structure or ground state is in some doubt; see the notes after the results.", "values": {"band_gap_eV": 1.26, "gap_type": "indirect", "valence_top_at": "zone-boundary point k = (1, 0, −0.5)", "conduction_bottom_at": "Γ", "least_direct_gap_eV": 1.45, "least_direct_gap_at": "Γ", "band_gap_with_spin_orbit_eV": 1.26}, "structure": {"cell": {"a": 12.06, "b": 3.093, "c": 6.164, "beta": 118.42}, "sites": [["Cd", "2a", 0, 0, 0], ["Cd", "2a", 0.2427, 0, 0.4945], ["Zn", "2a", 0.4822, 0, 0.4827], ["Zn", "2a", 0.7556, 0, 1.0006], ["O", "2a", 0.3278, 0, 0.8971], ["O", "2a", 0.5751, 0, 0.8389], ["O", "2a", 0.5895, 0, 0.3316], ["O", "2a", 0.8548, 0, 0.3721]], "relaxed_in": "r²SCAN", "starting_structure": "a calculated one from the Alexandria database"}, "ground_state": {"method": "r²SCAN", "program": "dft", "energy_above_hull_meV_per_atom": 95, "band_gap_eV": 0.29, "magnetic_order": "none"}, "notes_on_the_results": {"notes": ["Spin–orbit coupling doesn't change the gap in r²SCAN on this structure, and so is taken not to change HSE06's.", "The remaining notes are on the crystal's structure and ground state.", "Another structure of this formula, one from Alexandria in space group Pna2_1, lies 54 meV per atom below the crystal."]}, "run_times": {"this_property": ["HSE06 single point with band energies (8 atoms, 144 k-points, bands at 2 k-points): 18 s on 16 vCPUs (AMD EPYC).", "r²SCAN+SOC single point with band energies (8 atoms, 144 k-points, with a search for the band edges over many further k-points): 18 s on 16 vCPUs (AMD EPYC).", "Together these used 9.6 vCPU-minutes.", "Of these, the runs added for a study of the band edges with spin–orbit coupling (methods run: r²SCAN+SOC) used 4.8 vCPU-minutes.", "A calculation may also rest on runs that weren't added for it."]}}